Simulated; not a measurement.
{"formula": "NaTl2PuCl6", "space_group": "P2_1/c", "property": "magnetic ground state among collinear orders", "method": {"name": "r²SCAN+rVV10", "program": "dft", "known_error": "On compounds of Ce, Yb and the actinides in our tests, it told rightly whether a magnet has a net moment or is an antiferromagnet in 29 of 41, and gave moments to 30 of 43 that have no magnetic order."}, "notes": ["The moments are spins alone, and a site's is that within a sphere whose radius is about 0.4 of its atom's shortest bond.", "The values with spin–orbit coupling rest on a further run, with no atom moved and the spins started along c. All the others leave it out. A small change in an actinide's spin doesn't show that the coupling matters little.", "A partly filled 5f shell has several states in r²SCAN, and a calculation can end in one that is up to 0.1 eV per atom above the lowest, with another gap and another ranking of the magnetic orders.", "The moments on plutonium are the spins alone, without the orbital moment, which opposes the spin and is usually as large or larger. The real moments on plutonium, and their order, may be quite different, or they may vanish. With five 5f electrons plutonium's real moment is about 1 μB at most, and with six it is zero, so a larger spin here doesn't mean a larger real moment.", "r²SCAN puts the filled 5f levels of plutonium too high and the empty ones too low, so the real gap may be much wider than r²SCAN's, as it was by 1.5 to 2 eV in our tests of three dioxides.", "With spin–orbit coupling a gap in r²SCAN+rVV10 is usually too narrow, so it needn't be nearer the real one than the gap without."], "caution": "Some of these results are doubtful; see the notes after them.", "structure": {"cell": {"a": 7.118, "b": 7.7, "c": 12.577, "beta": 123.56}, "sites": [["Na", "2a", 0, 0, 0], ["Tl", "4e", 0.2215, 0.0787, 0.749], ["Pu", "2d", 0.5, 0, 0.5], ["Cl", "4e", 0.1418, 0.1886, 0.4555], ["Cl", "4e", 0.2705, 0.6955, 0.4534], ["Cl", "4e", 0.3484, 0.019, 0.2502]], "relaxed_in": "r²SCAN+rVV10", "starting_structure": "a calculated one from the Alexandria database"}, "values": {"magnetic_order": "antiferromagnetic", "kind_of_order_is_decided_in_this_method": true, "net_moment_μB_per_formula_unit": 0.0, "site_moments_μB": {"Pu": [4.69, -4.69]}, "with_spin_orbit": {"sizes_of_spin_moments_μB": {"Pu": 4.52}}, "without_it_on_the_same_k_points": {"sizes_of_spin_moments_μB": {"Pu": 4.69}}, "list_of_orders": [{"order": "the ground state's order (spins opposed in none of the Pu–Pu pairs at 7.15 Å and 1/4 at 7.37 Å)", "energy_meV_per_magnetic_atom": -1.4}, {"order": "parallel spins", "energy_meV_per_magnetic_atom": 0}, {"order": "spins opposed in all of the Pu–Pu pairs at 7.15 Å and none at 7.37 Å", "energy_meV_per_magnetic_atom": 3.5}, {"order": "spins opposed in all of the Pu–Pu pairs at 7.15 Å and half at 7.37 Å", "energy_meV_per_magnetic_atom": 3.9}]}, "ground_state": {"method": "r²SCAN+rVV10", "program": "dft", "energy_above_hull_meV_per_atom": 36}, "notes_on_the_results": {"notes": ["By their coarse meshes of k-points, the list's energies can be several meV off.", "Spins are parallel out to 7.12 Å, and opposed in 1/4 of the Pu–Pu pairs at 7.37 Å and in 1/4 at 7.45 Å. The spins form (011) layers 6.2 Å apart, two up and two down. With its spins parallel, the net moment is 5.00 μB per formula unit, which counts the spin outside the spheres too.", "This is the lowest state found from seven collinear starts. The list's distances and energies, per Pu, are from rougher runs with fewer k-points, on the structure relaxed from parallel spins. With the two compared states relaxed and with the full k-points, this state lies 6.7 meV per Pu below parallel spins. The list leaves out further states, from +4.5 up.", "The ground state's band edges weren't searched for again with spin–orbit coupling, so its gap with that may be too wide."]}}